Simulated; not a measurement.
{"material": "amorphous La₀.₇Al₀.₃O₁.₅ on 4H-SiC", "family": "amorphous insulators on GaN and silicon carbide", "design": {"channel": "4H-SiC", "host": "La", "guest": "Al", "share": 0.3, "nitrogen": 0}, "what": "one periodic stack of amorphous La₀.₇Al₀.₃O₁.₅ and 4H-SiC(0001), with two interfaces", "formula": "Al11La25C120H24O66Si120", "method": "Quenched from the melt with the learned potential PET-MAD, and partly relaxed in r²SCAN with the channel's inner planes held. The barriers use this stack's line-up, HSE06 edges for the channel, and dielectric-dependent PBE0 edges for the vibrating glass. The channel is two mirrored halves, whose backs are capped with hydrogen and face each other across a gap.", "check_against_measurements": {"summary": "Barriers for holes were compared with 18 photoemission values from three groups, mostly of simple oxides on GaN. A change of insulator within one group's values was 0.63 eV off, against 1.03 eV for predicting no change, but among the metal oxides alone it was hardly better than predicting no change. Barriers for electrons failed the same check (1.6 eV off, no better than no change), and oxynitrides, the interface's own dipole and the other properties are unchecked.", "properties": {"barrier for holes": {"bar": "missed, with an error in a change of 0.63 eV, where 0.5 was allowed and predicting no change gives 1.03", "least_change_taken_as_resolved": "0.65 eV"}}, "failed": {"barrier for electrons": "an error in a change of 1.63 eV, against a bar of 0.50 and 1.60 for predicting no change"}}, "known_limit": "Against 12 measured cases on GaN and SiC, ten of this method's conduction edges were within about 0.8 eV, as often high as low. MgO's was about 3 eV too low, and that of an oxide of Al and Ti 1.5 eV too high. So a change in the barrier for electrons between insulators was no better than predicting none.", "caveats": ["By our own rule, a cell is partly crystallised if its cations' strongest Bragg peak is over half a perfect crystal's. Glassy ones have 0.15 to 0.4 of it, and some lie between.", "The hybrid's gaps of these glasses can miss those of real films by about 2 eV either way. Silica's is 9.9 eV against a measured 8.9 (Afanas'ev and Stesmans, 2000), and MgO's barriers on GaN are 2.3 eV for holes and 0.1 for electrons, against a measured 1.2 and 2.8 (Supardan and colleagues, 2019)."], "quench_ps": 13.8, "partly_crystallised": false, "strongest_bragg_peak_of_the_cations": 0.302, "barriers_ev": {"electrons": -0.059, "holes": 2.429}, "r2scan_gap_at_one_k_point_ev": 2.212, "largest_force_left_ev_angstrom": 0.538, "structure_from_learned_potential": {"lattice_angstrom": [[9.228, 5.328, 0.0], [-9.228, 5.328, 0.0], [0.0, 0.0, 45.822]], "sites_fractional": [["Si", 0.005, 0.5101, 0.5988], ["Si", 0.1653, 0.8389, 0.5983], ["Si", 0.998, 0.9994, 0.5956], ["Si", 0.1595, 0.3298, 0.5988], ["Si", 0.3351, 0.6651, 0.5982], ["Si", 0.3341, 0.1676, 0.5993], ["Si", 0.5003, 0.4984, 0.5961], ["Si", 0.6664, 0.834, 0.5959], ["Si", 0.4949, 0.9984, 0.6009], ["Si", 0.6721, 0.3343, 0.5999], ["Si", 0.8325, 0.6677, 0.5991], ["Si", 0.8285, 0.1648, 0.5957], ["C", 0.1712, 0.6725, 0.5847], ["C", 0.3329, 0.0017, 0.5848], ["C", 0.1664, 0.1673, 0.5846], ["C", 0.3301, 0.496, 0.5846], ["C", 0.4996, 0.8342, 0.5851], ["C", 0.5029, 0.3326, 0.5851], ["C", 0.6666, 0.6674, 0.5837], ["C", 0.8315, 0.9999, 0.5827], ["C", 0.6619, 0.1644, 0.5848], ["C", 0.8349, 0.503, 0.5853], ["C", 0.9974, 0.8321, 0.584], ["C", 0.9969, 0.336, 0.5849], ["Si", 0.1675, 0.6679, 0.5434], ["Si", 0.3335, 0.0004, 0.5436], ["Si", 0.1672, 0.1671, 0.5432], ["Si", 0.3323, 0.499, 0.5431], ["Si", 0.4995, 0.8339, 0.5433], ["Si", 0.5007, 0.3326, 0.5435], ["Si", 0.667, 0.6668, 0.5427], ["Si", 0.8328, 0.9998, 0.5421], ["Si", 0.6649, 0.1662, 0.5434], ["Si", 0.8334, 0.5004, 0.5437], ["Si", 0.9996, 0.8326, 0.5429], ["Si", 0.9996, 0.3343, 0.5433], ["C", 0.1667, 0.5, 0.5295], ["C", 0.3333, 0.8333, 0.5295], ["C", 0.1667, 1.0, 0.5295], ["C", 0.3333, 0.3333, 0.5295], ["C", 0.5, 0.6667, 0.5295], ["C", 0.5, 0.1667, 0.5295], ["C", 0.6667, 0.5, 0.5295], ["C", 0.8333, 0.8333, 0.5295], ["C", 0.6667, 1.0, 0.5295], ["C", 0.8333, 0.3333, 0.5295], ["C", 0.0, 0.6667, 0.5295], ["C", 0.0, 0.1667, 0.5295], ["Si", 0.1667, 0.5, 0.4882], ["Si", 0.3333, 0.8333, 0.4882], ["Si", 0.1667, 1.0, 0.4882], ["Si", 0.3333, 0.3333, 0.4882], ["Si", 0.5, 0.6667, 0.4882], ["Si", 0.5, 0.1667, 0.4882], ["Si", 0.6667, 0.5, 0.4882], ["Si", 0.8333, 0.8333, 0.4882], ["Si", 0.6667, 1.0, 0.4882], ["Si", 0.8333, 0.3333, 0.4882], ["Si", 0.0, 0.6667, 0.4882], ["Si", 0.0, 0.1667, 0.4882], ["C", 0.1667, 0.6667, 0.4744], ["C", 0.3333, 0.0, 0.4744], ["C", 0.1667, 0.1667, 0.4744], ["C", 0.3333, 0.5, 0.4744], ["C", 0.5, 0.8333, 0.4744], ["C", 0.5, 0.3333, 0.4744], ["C", 0.6667, 0.6667, 0.4744], ["C", 0.8333, 0.0, 0.4744], ["C", 0.6667, 0.1667, 0.4744], ["C", 0.8333, 0.5, 0.4744], ["C", 0.0, 0.8333, 0.4744], ["C", 0.0, 0.3333, 0.4744], ["Si", 0.1667, 0.6667, 0.4332], ["Si", 0.3333, 0.0, 0.4332], ["Si", 0.1667, 0.1667, 0.4332], ["Si", 0.3333, 0.5, 0.4332], ["Si", 0.5, 0.8333, 0.4332], ["Si", 0.5, 0.3333, 0.4332], ["Si", 0.6667, 0.6667, 0.4332], ["Si", 0.8333, 0.0, 0.4332], ["Si", 0.6667, 0.1667, 0.4332], ["Si", 0.8333, 0.5, 0.4332], ["Si", 0.0, 0.8333, 0.4332], ["Si", 0.0, 0.3333, 0.4332], ["C", 1.0, 0.5, 0.4196], ["C", 0.1667, 0.8333, 0.4196], ["C", 0.0, 0.0, 0.4196], ["C", 0.1667, 0.3333, 0.4196], ["C", 0.3333, 0.6667, 0.4196], ["C", 0.3333, 0.1667, 0.4196], ["C", 0.5, 0.5, 0.4196], ["C", 0.6667, 0.8333, 0.4196], ["C", 0.5, 1.0, 0.4196], ["C", 0.6667, 0.3333, 0.4196], ["C", 0.8333, 0.6667, 0.4196], ["C", 0.8333, 0.1667, 0.4196], ["Si", 1.0, 0.5, 0.3783], ["Si", 0.1667, 0.8333, 0.3783], ["Si", 0.0, 0.0, 0.3783], ["Si", 0.1667, 0.3333, 0.3783], ["Si", 0.3333, 0.6667, 0.3783], ["Si", 0.3333, 0.1667, 0.3783], ["Si", 0.5, 0.5, 0.3783], ["Si", 0.6667, 0.8333, 0.3783], ["Si", 0.5, 1.0, 0.3783], ["Si", 0.6667, 0.3333, 0.3783], ["Si", 0.8333, 0.6667, 0.3783], ["Si", 0.8333, 0.1667, 0.3783], ["C", 0.1667, 0.6667, 0.3645], ["C", 0.3333, 0.0, 0.3645], ["C", 0.1667, 0.1667, 0.3645], ["C", 0.3333, 0.5, 0.3645], ["C", 0.5, 0.8333, 0.3645], ["C", 0.5, 0.3333, 0.3645], ["C", 0.6667, 0.6667, 0.3645], ["C", 0.8333, 0.0, 0.3645], ["C", 0.6667, 0.1667, 0.3645], ["C", 0.8333, 0.5, 0.3645], ["C", 0.0, 0.8333, 0.3645], ["C", 0.0, 0.3333, 0.3645], ["H", 0.1667, 0.6667, 0.3411], ["H", 0.3333, 0.0, 0.3411], ["H", 0.1667, 0.1667, 0.3411], ["H", 0.3333, 0.5, 0.3411], ["H", 0.5, 0.8333, 0.3411], ["H", 0.5, 0.3333, 0.3411], ["H", 0.6667, 0.6667, 0.3411], ["H", 0.8333, 0.0, 0.3411], ["H", 0.6667, 0.1667, 0.3411], ["H", 0.8333, 0.5, 0.3411], ["H", 0.0, 0.8333, 0.3411], ["H", 0.0, 0.3333, 0.3411], ["Si", 0.9997, 0.4989, 0.0011], ["Si", 0.1703, 0.8373, 0.0013], ["Si", 0.9972, 0.9964, 0.0003], ["Si", 0.1712, 0.3354, 0.9985], ["Si", 0.3347, 0.6688, 0.0027], ["Si", 0.3298, 0.1647, 0.9988], ["Si", 0.5052, 0.5065, 0.0002], ["Si", 0.6668, 0.8376, 0.0003], ["Si", 0.5009, 0.0047, 0.0003], ["Si", 0.663, 0.3358, 0.0001], ["Si", 0.8384, 0.6688, 0.0005], ["Si", 0.835, 0.1684, 0.9984], ["C", 0.1662, 0.6672, 0.0144], ["C", 0.3351, 0.003, 0.0139], ["C", 0.1651, 0.1665, 0.0129], ["C", 0.3352, 0.5012, 0.0137], ["C", 0.5015, 0.8374, 0.0146], ["C", 0.4964, 0.3342, 0.0134], ["C", 0.6723, 0.6725, 0.0133], ["C", 0.8327, 0.0021, 0.0134], ["C", 0.6687, 0.1702, 0.0129], ["C", 0.8329, 0.5, 0.0139], ["C", 0.0024, 0.8338, 0.0146], ["C", 0.0026, 0.3336, 0.0127], ["Si", 0.1662, 0.6666, 0.0555], ["Si", 0.3337, 0.0009, 0.0551], ["Si", 0.1666, 0.1669, 0.0545], ["Si", 0.3333, 0.4994, 0.055], ["Si", 0.5007, 0.8345, 0.0555], ["Si", 0.4989, 0.3331, 0.0547], ["Si", 0.6679, 0.6679, 0.0549], ["Si", 0.833, 0.0006, 0.0548], ["Si", 0.6672, 0.1673, 0.0546], ["Si", 0.8331, 0.4999, 0.0551], ["Si", 0.0003, 0.8334, 0.0554], ["Si", 0.0005, 0.333, 0.0546], ["C", 0.1667, 0.5, 0.0686], ["C", 0.3333, 0.8333, 0.0686], ["C", 0.1667, 1.0, 0.0686], ["C", 0.3333, 0.3333, 0.0686], ["C", 0.5, 0.6667, 0.0686], ["C", 0.5, 0.1667, 0.0686], ["C", 0.6667, 0.5, 0.0686], ["C", 0.8333, 0.8333, 0.0686], ["C", 0.6667, 1.0, 0.0686], ["C", 0.8333, 0.3333, 0.0686], ["C", 0.0, 0.6667, 0.0686], ["C", 0.0, 0.1667, 0.0686], ["Si", 0.1667, 0.5, 0.1099], ["Si", 0.3333, 0.8333, 0.1099], ["Si", 0.1667, 1.0, 0.1099], ["Si", 0.3333, 0.3333, 0.1099], ["Si", 0.5, 0.6667, 0.1099], ["Si", 0.5, 0.1667, 0.1099], ["Si", 0.6667, 0.5, 0.1099], ["Si", 0.8333, 0.8333, 0.1099], ["Si", 0.6667, 1.0, 0.1099], ["Si", 0.8333, 0.3333, 0.1099], ["Si", 0.0, 0.6667, 0.1099], ["Si", 0.0, 0.1667, 0.1099], ["C", 0.1667, 0.6667, 0.1237], ["C", 0.3333, 0.0, 0.1237], ["C", 0.1667, 0.1667, 0.1237], ["C", 0.3333, 0.5, 0.1237], ["C", 0.5, 0.8333, 0.1237], ["C", 0.5, 0.3333, 0.1237], ["C", 0.6667, 0.6667, 0.1237], ["C", 0.8333, 0.0, 0.1237], ["C", 0.6667, 0.1667, 0.1237], ["C", 0.8333, 0.5, 0.1237], ["C", 0.0, 0.8333, 0.1237], ["C", 0.0, 0.3333, 0.1237], ["Si", 0.1667, 0.6667, 0.1649], ["Si", 0.3333, 0.0, 0.1649], ["Si", 0.1667, 0.1667, 0.1649], ["Si", 0.3333, 0.5, 0.1649], ["Si", 0.5, 0.8333, 0.1649], ["Si", 0.5, 0.3333, 0.1649], ["Si", 0.6667, 0.6667, 0.1649], ["Si", 0.8333, 0.0, 0.1649], ["Si", 0.6667, 0.1667, 0.1649], ["Si", 0.8333, 0.5, 0.1649], ["Si", 0.0, 0.8333, 0.1649], ["Si", 0.0, 0.3333, 0.1649], ["C", 1.0, 0.5, 0.1785], ["C", 0.1667, 0.8333, 0.1785], ["C", 0.0, 0.0, 0.1785], ["C", 0.1667, 0.3333, 0.1785], ["C", 0.3333, 0.6667, 0.1785], ["C", 0.3333, 0.1667, 0.1785], ["C", 0.5, 0.5, 0.1785], ["C", 0.6667, 0.8333, 0.1785], ["C", 0.5, 1.0, 0.1785], ["C", 0.6667, 0.3333, 0.1785], ["C", 0.8333, 0.6667, 0.1785], ["C", 0.8333, 0.1667, 0.1785], ["Si", 1.0, 0.5, 0.2198], ["Si", 0.1667, 0.8333, 0.2198], ["Si", 0.0, 0.0, 0.2198], ["Si", 0.1667, 0.3333, 0.2198], ["Si", 0.3333, 0.6667, 0.2198], ["Si", 0.3333, 0.1667, 0.2198], ["Si", 0.5, 0.5, 0.2198], ["Si", 0.6667, 0.8333, 0.2198], ["Si", 0.5, 1.0, 0.2198], ["Si", 0.6667, 0.3333, 0.2198], ["Si", 0.8333, 0.6667, 0.2198], ["Si", 0.8333, 0.1667, 0.2198], ["C", 0.1667, 0.6667, 0.2336], ["C", 0.3333, 0.0, 0.2336], ["C", 0.1667, 0.1667, 0.2336], ["C", 0.3333, 0.5, 0.2336], ["C", 0.5, 0.8333, 0.2336], ["C", 0.5, 0.3333, 0.2336], ["C", 0.6667, 0.6667, 0.2336], ["C", 0.8333, 0.0, 0.2336], ["C", 0.6667, 0.1667, 0.2336], ["C", 0.8333, 0.5, 0.2336], ["C", 0.0, 0.8333, 0.2336], ["C", 0.0, 0.3333, 0.2336], ["H", 0.1667, 0.6667, 0.2569], ["H", 0.3333, 0.0, 0.2569], ["H", 0.1667, 0.1667, 0.2569], ["H", 0.3333, 0.5, 0.2569], ["H", 0.5, 0.8333, 0.2569], ["H", 0.5, 0.3333, 0.2569], ["H", 0.6667, 0.6667, 0.2569], ["H", 0.8333, 0.0, 0.2569], ["H", 0.6667, 0.1667, 0.2569], ["H", 0.8333, 0.5, 0.2569], ["H", 0.0, 0.8333, 0.2569], ["H", 0.0, 0.3333, 0.2569], ["O", 0.8564, 0.4464, 0.7509], ["O", 0.2195, 0.8783, 0.8688], ["O", 0.3427, 0.6583, 0.6339], ["La", 0.6173, 0.3594, 0.8667], ["La", 0.9789, 0.6811, 0.8743], ["O", 0.6287, 0.4305, 0.7794], ["O", 0.7372, 0.2041, 0.6963], ["O", 0.9633, 0.3067, 0.8149], ["O", 0.006, 0.3399, 0.9121], ["O", 0.6917, 0.8119, 0.7359], ["O", 0.6235, 0.2325, 0.8253], ["O", 0.0007, 0.5094, 0.9647], ["O", 0.9004, 0.1248, 0.8724], ["Al", 0.2473, 0.304, 0.8631], ["O", 0.5196, 0.2392, 0.7294], ["O", 0.183, 0.3419, 0.9623], ["O", 0.418, 0.5505, 0.7375], ["O", 0.2605, 0.1665, 0.775], ["La", 0.0178, 0.0974, 0.7959], ["La", 0.3266, 0.4642, 0.6663], ["O", 0.6837, 0.8359, 0.6335], ["La", 0.9227, 0.3403, 0.6646], ["La", 0.8045, 0.0779, 0.7276], ["O", 0.8202, 0.1424, 0.6317], ["O", 0.2298, 0.2407, 0.8988], ["La", 0.2277, 0.5385, 0.9267], ["O", 0.7403, 0.524, 0.9056], ["O", 0.8965, 0.0459, 0.683], ["La", 0.7767, 0.3066, 0.9296], ["La", 0.3166, 0.0001, 0.7404], ["La", 0.0206, 0.1321, 0.93], ["Al", 0.976, 0.3153, 0.8742], ["Al", 0.4915, 0.8394, 0.9504], ["Al", 0.5888, 0.6385, 0.7195], ["O", 0.144, 0.4911, 0.6945], ["O", 0.3622, 0.8633, 0.7743], ["O", 0.1875, 0.2017, 0.8314], ["O", 0.4803, 0.8633, 0.8315], ["O", 0.741, 0.0135, 0.7844], ["O", 0.0995, 0.6165, 0.825], ["O", 0.9467, 0.886, 0.8978], ["La", 0.5212, 0.7737, 0.7773], ["O", 0.6484, 0.8394, 0.9636], ["O", 0.4961, 0.9947, 0.9641], ["La", 0.5248, 0.1936, 0.6723], ["O", 0.4803, 0.9889, 0.6363], ["O", 0.418, 0.8151, 0.9155], ["O", 0.0266, 0.2468, 0.7481], ["La", 0.2501, 0.2816, 0.7339], ["O", 0.1553, 0.8507, 0.634], ["Al", 0.7891, 0.7395, 0.8165], ["La", 0.4209, 0.3912, 0.8018], ["O", 0.3348, 0.1709, 0.6347], ["O", 0.914, 0.7987, 0.787], ["O", 0.9794, 0.9958, 0.6312], ["La", 0.4403, 0.3426, 0.9319], ["O", 0.3202, 0.1522, 0.9631], ["La", 0.1399, 0.0351, 0.67], ["O", 0.0216, 0.5332, 0.6342], ["O", 0.8586, 0.6696, 0.9642], ["O", 0.3093, 0.2599, 0.6881], ["La", 0.4778, 0.6748, 0.8621], ["O", 0.0863, 0.6742, 0.9168], ["O", 0.4517, 0.5636, 0.9086], ["O", 0.3251, 0.9773, 0.69], ["O", 0.5267, 0.1941, 0.9053], ["O", 0.8552, 0.379, 0.8688], ["O", 0.5796, 0.6518, 0.6816], ["La", 0.9204, 0.7635, 0.7382], ["O", 0.8708, 0.9107, 0.8348], ["O", 0.2744, 0.5089, 0.7982], ["O", 0.1208, 0.7338, 0.7297], ["Al", 0.8633, 0.9421, 0.8719], ["O", 0.3459, 0.6826, 0.967], ["La", 0.252, 0.7632, 0.6648], ["Al", 0.6615, 0.6665, 0.6482], ["O", 0.1663, 0.8301, 0.9653], ["O", 0.5148, 0.5128, 0.632], ["Al", 0.0176, 0.6737, 0.9511], ["La", 0.8298, 0.443, 0.8036], ["La", 0.7106, 0.0783, 0.8301], ["O", 0.5223, 0.5257, 0.965], ["O", 0.683, 0.832, 0.883], ["Al", 0.8331, 0.0011, 0.6478], ["O", 0.8168, 0.6718, 0.6349], ["O", 0.1625, 0.4215, 0.8601], ["O", 0.6904, 0.3303, 0.6353], ["O", 0.4335, 0.4217, 0.8536], ["Al", 0.6672, 0.4003, 0.7431], ["La", 0.3116, 0.9571, 0.9163], ["La", 0.7085, 0.7072, 0.9267], ["O", 0.6536, 0.3407, 0.9647], ["Al", 0.1315, 0.4668, 0.8224], ["O", 0.8407, 0.1729, 0.9626], ["La", 0.1082, 0.5262, 0.7422], ["La", 0.2794, 0.8724, 0.8216], ["O", 0.6004, 0.6735, 0.8134], ["O", 0.0978, 0.0018, 0.7245], ["O", 0.1435, 0.3239, 0.6345], ["O", 0.9802, 0.9773, 0.9654], ["O", 0.6949, 0.5545, 0.7231], ["O", 0.7954, 0.5996, 0.8366]]}, "structure_after_r2scan": {"lattice_angstrom": [[9.228, 5.328, 0.0], [-9.228, 5.328, 0.0], [0.0, 0.0, 45.822]], "sites_fractional": [["Si", 0.0032, 0.5079, 0.599], ["Si", 0.165, 0.8383, 0.5983], ["Si", 0.999, 0.9986, 0.5954], ["Si", 0.1599, 0.3288, 0.599], ["Si", 0.3343, 0.6647, 0.599], ["Si", 0.3346, 0.1677, 0.5998], ["Si", 0.4997, 0.4976, 0.5958], ["Si", 0.6659, 0.8329, 0.5956], ["Si", 0.4972, 0.9993, 0.6001], ["Si", 0.672, 0.3335, 0.5997], ["Si", 0.8332, 0.6671, 0.5985], ["Si", 0.8288, 0.1636, 0.5957], ["C", 0.1701, 0.6711, 0.5852], ["C", 0.3331, 0.0016, 0.5849], ["C", 0.167, 0.1668, 0.5847], ["C", 0.3298, 0.4961, 0.5848], ["C", 0.4991, 0.8331, 0.5851], ["C", 0.5026, 0.332, 0.585], ["C", 0.6664, 0.6667, 0.5834], ["C", 0.8321, 0.999, 0.5826], ["C", 0.6637, 0.1649, 0.5844], ["C", 0.8346, 0.502, 0.5851], ["C", 0.9978, 0.8317, 0.5837], ["C", 0.9972, 0.3349, 0.585], ["Si", 0.1675, 0.6678, 0.5437], ["Si", 0.3335, 0.0005, 0.5437], ["Si", 0.1675, 0.1671, 0.5433], ["Si", 0.332, 0.4989, 0.5433], ["Si", 0.4993, 0.8334, 0.5434], ["Si", 0.5005, 0.3322, 0.5436], ["Si", 0.667, 0.6667, 0.5426], ["Si", 0.8328, 0.9996, 0.5421], ["Si", 0.6654, 0.1663, 0.5433], ["Si", 0.8335, 0.5003, 0.5436], ["Si", 0.9996, 0.8324, 0.5429], ["Si", 0.9995, 0.3341, 0.5434], ["C", 0.1667, 0.5, 0.5295], ["C", 0.3333, 0.8333, 0.5295], ["C", 0.1667, 1.0, 0.5295], ["C", 0.3333, 0.3333, 0.5295], ["C", 0.5, 0.6667, 0.5295], ["C", 0.5, 0.1667, 0.5295], ["C", 0.6667, 0.5, 0.5295], ["C", 0.8333, 0.8333, 0.5295], ["C", 0.6667, 1.0, 0.5295], ["C", 0.8333, 0.3333, 0.5295], ["C", 0.0, 0.6667, 0.5295], ["C", 0.0, 0.1667, 0.5295], ["Si", 0.1667, 0.5, 0.4882], ["Si", 0.3333, 0.8333, 0.4882], ["Si", 0.1667, 1.0, 0.4882], ["Si", 0.3333, 0.3333, 0.4882], ["Si", 0.5, 0.6667, 0.4882], ["Si", 0.5, 0.1667, 0.4882], ["Si", 0.6667, 0.5, 0.4882], ["Si", 0.8333, 0.8333, 0.4882], ["Si", 0.6667, 1.0, 0.4882], ["Si", 0.8333, 0.3333, 0.4882], ["Si", 0.0, 0.6667, 0.4882], ["Si", 0.0, 0.1667, 0.4882], ["C", 0.1667, 0.6667, 0.4744], ["C", 0.3333, 0.0, 0.4744], ["C", 0.1667, 0.1667, 0.4744], ["C", 0.3333, 0.5, 0.4744], ["C", 0.5, 0.8333, 0.4744], ["C", 0.5, 0.3333, 0.4744], ["C", 0.6667, 0.6667, 0.4744], ["C", 0.8333, 0.0, 0.4744], ["C", 0.6667, 0.1667, 0.4744], ["C", 0.8333, 0.5, 0.4744], ["C", 0.0, 0.8333, 0.4744], ["C", 0.0, 0.3333, 0.4744], ["Si", 0.1667, 0.6667, 0.4332], ["Si", 0.3333, 0.0, 0.4332], ["Si", 0.1667, 0.1667, 0.4332], ["Si", 0.3333, 0.5, 0.4332], ["Si", 0.5, 0.8333, 0.4332], ["Si", 0.5, 0.3333, 0.4332], ["Si", 0.6667, 0.6667, 0.4332], ["Si", 0.8333, 0.0, 0.4332], ["Si", 0.6667, 0.1667, 0.4332], ["Si", 0.8333, 0.5, 0.4332], ["Si", 0.0, 0.8333, 0.4332], ["Si", 0.0, 0.3333, 0.4332], ["C", 1.0, 0.5, 0.4196], ["C", 0.1667, 0.8333, 0.4196], ["C", 0.0, 0.0, 0.4196], ["C", 0.1667, 0.3333, 0.4196], ["C", 0.3333, 0.6667, 0.4196], ["C", 0.3333, 0.1667, 0.4196], ["C", 0.5, 0.5, 0.4196], ["C", 0.6667, 0.8333, 0.4196], ["C", 0.5, 1.0, 0.4196], ["C", 0.6667, 0.3333, 0.4196], ["C", 0.8333, 0.6667, 0.4196], ["C", 0.8333, 0.1667, 0.4196], ["Si", 1.0, 0.5, 0.3783], ["Si", 0.1667, 0.8333, 0.3783], ["Si", 0.0, 0.0, 0.3783], ["Si", 0.1667, 0.3333, 0.3783], ["Si", 0.3333, 0.6667, 0.3783], ["Si", 0.3333, 0.1667, 0.3783], ["Si", 0.5, 0.5, 0.3783], ["Si", 0.6667, 0.8333, 0.3783], ["Si", 0.5, 1.0, 0.3783], ["Si", 0.6667, 0.3333, 0.3783], ["Si", 0.8333, 0.6667, 0.3783], ["Si", 0.8333, 0.1667, 0.3783], ["C", 0.1667, 0.6667, 0.3645], ["C", 0.3333, 0.0, 0.3645], ["C", 0.1667, 0.1667, 0.3645], ["C", 0.3333, 0.5, 0.3645], ["C", 0.5, 0.8333, 0.3645], ["C", 0.5, 0.3333, 0.3645], ["C", 0.6667, 0.6667, 0.3645], ["C", 0.8333, 0.0, 0.3645], ["C", 0.6667, 0.1667, 0.3645], ["C", 0.8333, 0.5, 0.3645], ["C", 0.0, 0.8333, 0.3645], ["C", 0.0, 0.3333, 0.3645], ["H", 0.1667, 0.6667, 0.3411], ["H", 0.3333, 0.0, 0.3411], ["H", 0.1667, 0.1667, 0.3411], ["H", 0.3333, 0.5, 0.3411], ["H", 0.5, 0.8333, 0.3411], ["H", 0.5, 0.3333, 0.3411], ["H", 0.6667, 0.6667, 0.3411], ["H", 0.8333, 0.0, 0.3411], ["H", 0.6667, 0.1667, 0.3411], ["H", 0.8333, 0.5, 0.3411], ["H", 0.0, 0.8333, 0.3411], ["H", 0.0, 0.3333, 0.3411], ["Si", 0.9994, 0.497, 0.001], ["Si", 0.17, 0.8359, 0.0009], ["Si", 0.9958, 0.9941, 0.0006], ["Si", 0.1699, 0.3338, 0.9985], ["Si", 0.3333, 0.666, 0.0027], ["Si", 0.3285, 0.1629, 0.9987], ["Si", 0.5042, 0.5032, 0.9996], ["Si", 0.6664, 0.8351, 0.0004], ["Si", 0.5, 0.0027, 0.0003], ["Si", 0.664, 0.333, 0.9996], ["Si", 0.8384, 0.667, 0.0001], ["Si", 0.835, 0.1657, 0.9986], ["C", 0.1657, 0.6657, 0.0143], ["C", 0.3345, 0.0015, 0.0137], ["C", 0.1642, 0.165, 0.0129], ["C", 0.3352, 0.4993, 0.0136], ["C", 0.5005, 0.8351, 0.0145], ["C", 0.4971, 0.3321, 0.0129], ["C", 0.6714, 0.6697, 0.0129], ["C", 0.8318, 0.9997, 0.0137], ["C", 0.6683, 0.1677, 0.0129], ["C", 0.8326, 0.4983, 0.0137], ["C", 0.0021, 0.8321, 0.0145], ["C", 0.0019, 0.3321, 0.0129], ["Si", 0.166, 0.6664, 0.0553], ["Si", 0.3334, 0.0005, 0.0549], ["Si", 0.1663, 0.1666, 0.0544], ["Si", 0.3334, 0.499, 0.0549], ["Si", 0.5005, 0.8341, 0.0554], ["Si", 0.499, 0.3327, 0.0544], ["Si", 0.6679, 0.6674, 0.0547], ["Si", 0.8327, 0.0001, 0.0548], ["Si", 0.6671, 0.1669, 0.0545], ["Si", 0.8329, 0.4995, 0.0549], ["Si", 0.0003, 0.833, 0.0552], ["Si", 0.0003, 0.3327, 0.0545], ["C", 0.1667, 0.5, 0.0686], ["C", 0.3333, 0.8333, 0.0686], ["C", 0.1667, 1.0, 0.0686], ["C", 0.3333, 0.3333, 0.0686], ["C", 0.5, 0.6667, 0.0686], ["C", 0.5, 0.1667, 0.0686], ["C", 0.6667, 0.5, 0.0686], ["C", 0.8333, 0.8333, 0.0686], ["C", 0.6667, 1.0, 0.0686], ["C", 0.8333, 0.3333, 0.0686], ["C", 0.0, 0.6667, 0.0686], ["C", 0.0, 0.1667, 0.0686], ["Si", 0.1667, 0.5, 0.1099], ["Si", 0.3333, 0.8333, 0.1099], ["Si", 0.1667, 1.0, 0.1099], ["Si", 0.3333, 0.3333, 0.1099], ["Si", 0.5, 0.6667, 0.1099], ["Si", 0.5, 0.1667, 0.1099], ["Si", 0.6667, 0.5, 0.1099], ["Si", 0.8333, 0.8333, 0.1099], ["Si", 0.6667, 1.0, 0.1099], ["Si", 0.8333, 0.3333, 0.1099], ["Si", 0.0, 0.6667, 0.1099], ["Si", 0.0, 0.1667, 0.1099], ["C", 0.1667, 0.6667, 0.1237], ["C", 0.3333, 0.0, 0.1237], ["C", 0.1667, 0.1667, 0.1237], ["C", 0.3333, 0.5, 0.1237], ["C", 0.5, 0.8333, 0.1237], ["C", 0.5, 0.3333, 0.1237], ["C", 0.6667, 0.6667, 0.1237], ["C", 0.8333, 0.0, 0.1237], ["C", 0.6667, 0.1667, 0.1237], ["C", 0.8333, 0.5, 0.1237], ["C", 0.0, 0.8333, 0.1237], ["C", 0.0, 0.3333, 0.1237], ["Si", 0.1667, 0.6667, 0.1649], ["Si", 0.3333, 0.0, 0.1649], ["Si", 0.1667, 0.1667, 0.1649], ["Si", 0.3333, 0.5, 0.1649], ["Si", 0.5, 0.8333, 0.1649], ["Si", 0.5, 0.3333, 0.1649], ["Si", 0.6667, 0.6667, 0.1649], ["Si", 0.8333, 0.0, 0.1649], ["Si", 0.6667, 0.1667, 0.1649], ["Si", 0.8333, 0.5, 0.1649], ["Si", 0.0, 0.8333, 0.1649], ["Si", 0.0, 0.3333, 0.1649], ["C", 1.0, 0.5, 0.1785], ["C", 0.1667, 0.8333, 0.1785], ["C", 0.0, 0.0, 0.1785], ["C", 0.1667, 0.3333, 0.1785], ["C", 0.3333, 0.6667, 0.1785], ["C", 0.3333, 0.1667, 0.1785], ["C", 0.5, 0.5, 0.1785], ["C", 0.6667, 0.8333, 0.1785], ["C", 0.5, 1.0, 0.1785], ["C", 0.6667, 0.3333, 0.1785], ["C", 0.8333, 0.6667, 0.1785], ["C", 0.8333, 0.1667, 0.1785], ["Si", 1.0, 0.5, 0.2198], ["Si", 0.1667, 0.8333, 0.2198], ["Si", 0.0, 0.0, 0.2198], ["Si", 0.1667, 0.3333, 0.2198], ["Si", 0.3333, 0.6667, 0.2198], ["Si", 0.3333, 0.1667, 0.2198], ["Si", 0.5, 0.5, 0.2198], ["Si", 0.6667, 0.8333, 0.2198], ["Si", 0.5, 1.0, 0.2198], ["Si", 0.6667, 0.3333, 0.2198], ["Si", 0.8333, 0.6667, 0.2198], ["Si", 0.8333, 0.1667, 0.2198], ["C", 0.1667, 0.6667, 0.2336], ["C", 0.3333, 0.0, 0.2336], ["C", 0.1667, 0.1667, 0.2336], ["C", 0.3333, 0.5, 0.2336], ["C", 0.5, 0.8333, 0.2336], ["C", 0.5, 0.3333, 0.2336], ["C", 0.6667, 0.6667, 0.2336], ["C", 0.8333, 0.0, 0.2336], ["C", 0.6667, 0.1667, 0.2336], ["C", 0.8333, 0.5, 0.2336], ["C", 0.0, 0.8333, 0.2336], ["C", 0.0, 0.3333, 0.2336], ["H", 0.1667, 0.6667, 0.2569], ["H", 0.3333, 0.0, 0.2569], ["H", 0.1667, 0.1667, 0.2569], ["H", 0.3333, 0.5, 0.2569], ["H", 0.5, 0.8333, 0.2569], ["H", 0.5, 0.3333, 0.2569], ["H", 0.6667, 0.6667, 0.2569], ["H", 0.8333, 0.0, 0.2569], ["H", 0.6667, 0.1667, 0.2569], ["H", 0.8333, 0.5, 0.2569], ["H", 0.0, 0.8333, 0.2569], ["H", 0.0, 0.3333, 0.2569], ["O", 0.8652, 0.4377, 0.75], ["O", 0.2193, 0.8387, 0.8646], ["O", 0.3375, 0.6564, 0.6348], ["La", 0.643, 0.3438, 0.8668], ["La", 0.9732, 0.6838, 0.8761], ["O", 0.6486, 0.4212, 0.7813], ["O", 0.7404, 0.1884, 0.6974], ["O", 0.9608, 0.2447, 0.8183], ["O", 0.0216, 0.3263, 0.9087], ["O", 0.6995, 0.7867, 0.7359], ["O", 0.6159, 0.2011, 0.8241], ["O", 0.0003, 0.5054, 0.9645], ["O", 0.897, 0.0962, 0.8723], ["Al", 0.2547, 0.2608, 0.8631], ["O", 0.51, 0.2129, 0.7367], ["O", 0.1796, 0.3403, 0.9624], ["O", 0.4121, 0.5441, 0.7337], ["O", 0.2487, 0.0879, 0.7771], ["La", 0.0226, 0.0477, 0.7976], ["La", 0.3295, 0.4562, 0.6666], ["O", 0.683, 0.833, 0.6331], ["La", 0.9245, 0.3306, 0.6652], ["La", 0.8177, 0.0615, 0.7276], ["O", 0.8208, 0.1388, 0.6316], ["O", 0.2402, 0.1975, 0.8989], ["La", 0.2329, 0.5319, 0.9263], ["O", 0.7458, 0.5208, 0.9048], ["O", 0.8973, 0.0378, 0.6821], ["La", 0.7956, 0.3029, 0.9301], ["La", 0.3019, 0.9655, 0.7382], ["La", 0.0357, 0.1243, 0.9302], ["Al", 0.9855, 0.2889, 0.87], ["Al", 0.4901, 0.8361, 0.9516], ["Al", 0.5874, 0.6196, 0.718], ["O", 0.1477, 0.4893, 0.6922], ["O", 0.326, 0.7794, 0.7666], ["O", 0.1906, 0.1399, 0.8341], ["O", 0.4619, 0.8081, 0.826], ["O", 0.7311, 0.9728, 0.7861], ["O", 0.1181, 0.5432, 0.8084], ["O", 0.9388, 0.8712, 0.9015], ["La", 0.5264, 0.7333, 0.777], ["O", 0.6468, 0.8341, 0.9638], ["O", 0.4944, 0.9911, 0.9643], ["La", 0.5278, 0.1717, 0.6701], ["O", 0.492, 0.9972, 0.6354], ["O", 0.4256, 0.8091, 0.916], ["O", 0.0335, 0.2215, 0.7494], ["La", 0.2656, 0.2792, 0.7406], ["O", 0.1524, 0.8483, 0.6339], ["Al", 0.8071, 0.7061, 0.8157], ["La", 0.4277, 0.2736, 0.8049], ["O", 0.3375, 0.174, 0.6355], ["O", 0.9312, 0.7799, 0.786], ["O", 0.9814, 0.9939, 0.631], ["La", 0.4543, 0.3299, 0.9313], ["O", 0.3173, 0.1519, 0.963], ["La", 0.1393, 0.0348, 0.671], ["O", 0.0151, 0.5261, 0.6347], ["O", 0.859, 0.6663, 0.9637], ["O", 0.2948, 0.2554, 0.6928], ["La", 0.4786, 0.6242, 0.8577], ["O", 0.089, 0.6683, 0.9167], ["O", 0.4456, 0.5378, 0.9067], ["O", 0.3204, 0.9672, 0.6885], ["O", 0.5431, 0.1795, 0.905], ["O", 0.8721, 0.3637, 0.8662], ["O", 0.5875, 0.647, 0.6809], ["La", 0.9105, 0.7307, 0.7368], ["O", 0.8987, 0.8657, 0.8383], ["O", 0.2804, 0.3946, 0.7945], ["O", 0.1125, 0.7126, 0.7194], ["Al", 0.8633, 0.9175, 0.8723], ["O", 0.3434, 0.678, 0.967], ["La", 0.2178, 0.7337, 0.6658], ["Al", 0.6628, 0.6636, 0.647], ["O", 0.1664, 0.8278, 0.9649], ["O", 0.5144, 0.5119, 0.6315], ["Al", 0.0193, 0.6711, 0.9509], ["La", 0.846, 0.4016, 0.8023], ["La", 0.6936, 0.0312, 0.8304], ["O", 0.5195, 0.517, 0.9642], ["O", 0.6775, 0.8027, 0.8784], ["Al", 0.8336, 0.9961, 0.647], ["O", 0.8186, 0.6706, 0.6343], ["O", 0.1765, 0.3814, 0.8563], ["O", 0.6885, 0.3278, 0.6352], ["O", 0.4411, 0.3736, 0.8536], ["Al", 0.6689, 0.3796, 0.7447], ["La", 0.3186, 0.9453, 0.9127], ["La", 0.6994, 0.6977, 0.927], ["O", 0.6592, 0.334, 0.9639], ["Al", 0.143, 0.392, 0.816], ["O", 0.8424, 0.1681, 0.9627], ["La", 0.1327, 0.5386, 0.741], ["La", 0.2494, 0.7963, 0.8161], ["O", 0.6243, 0.6587, 0.8147], ["O", 0.0788, 0.9659, 0.7235], ["O", 0.1439, 0.3208, 0.6348], ["O", 0.9756, 0.9713, 0.9658], ["O", 0.6784, 0.5205, 0.7224], ["O", 0.8288, 0.5707, 0.8336]]}, "definitions": "The barrier for holes is the channel's valence edge less the insulator's, and that for electrons is the insulator's conduction edge less the channel's. By our own rule, the glass's valence edge passes over one filled level for every 20 anions, which in oxides usually puts it 0.2 to 0.7 eV under the highest, and with nitrogen can put it further. Its conduction edge passes over up to as many empty levels that are spread over fewer than ten atoms.", "run_times": ["r²SCAN and HSE06 on the channel's crystal (8 atoms): 8 s on 16 vCPUs (Intel Xeon).", "melt, quench and vibrations of the glass with PET-MAD, 6 runs (100 atoms): 1,392 to 1,941 s each on 4 vCPUs (AMD EPYC).", "r²SCAN relaxation of the glass in the DFT code, 6 runs (100 atoms): 110 to 1,092 s each on 16 vCPUs (AMD EPYC, Intel Xeon).", "levels of the glass in the DFT code, once with HSE06 and twice with dielectric-dependent PBE0, 6 runs (100 atoms): 223 to 820 s each on 16 vCPUs (AMD EPYC, Intel Xeon).", "melt and quench of the insulator on the channel with PET-MAD, 10 runs (270 atoms): 967 to 1,431 s each on 16 vCPUs (AMD EPYC).", "r²SCAN relaxation of the stack in the DFT code, 10 runs (366 atoms): 293 to 808 s each on 16 vCPUs (AMD EPYC, Intel Xeon)."]}